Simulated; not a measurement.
{"formula": "Ba5In2", "space_group": "Ibam", "property": "magnetic ground state among collinear orders", "method": {"name": "r²SCAN", "program": "dft", "known_error": "On metals with no moment on V to Ni or in an f shell in our tests, it told rightly whether a magnet has a net moment or is an antiferromagnet in 4 of 7, gave moments to 7 of 18 that have no magnetic order, and made weak magnets' moments several times too large. Its competing phases and elements may have used any of our builds. Put on one zero, their energies agreed within 0.13 meV per atom in nine of ten, but about one magnetic run in fifty ended in another state."}, "notes": ["The moments are spins alone, and a site's is that within a sphere whose radius is about 0.4 of its atom's shortest bond.", "The polarisation is averaged over about 0.1 eV."], "caution": "Some of these results are doubtful; see the notes after them.", "values": {"magnetic_order": "ferrimagnetic", "kind_of_order_is_decided_in_this_method": false, "net_moment_μB_per_formula_unit": 0.02, "magnetisation_T": 0.001, "site_moments_μB": {"In": -0.11}, "spin_polarisation_at_fermi_level_percent": 78, "list_of_orders": [{"order": "weak moments", "energy_meV_per_magnetic_atom": 0}, {"order": "no moments", "energy_meV_per_magnetic_atom": 2.2}]}, "structure": {"cell": {"a": 8.815, "b": 17.822, "c": 8.202}, "sites": [["Ba", "4a", 0, 0, 0.25], ["Ba", "8g", 0, 0.2331, 0.25], ["Ba", "8j", 0.1468, 0.4185, 0], ["In", "8j", 0.2445, 0.6216, 0]], "relaxed_in": "r²SCAN", "starting_structure": "a calculated one from the Alexandria database"}, "ground_state": {"method": "r²SCAN", "program": "dft", "energy_above_hull_meV_per_atom": 8}, "notes_on_the_results": {"notes": ["By their coarse meshes of k-points, the list's energies can be several meV off.", "The magnetic order is undecided, since the lowest states are too close to rank with confidence. The values are for one of them. The sites' moments are largely cancelled by an opposed spin that is spread over the other atoms and between them. DFT often gives a metal weak moments that the real one lacks, so this one's may not be real.", "This is the lowest state found from two collinear starts. The list's distances and energies, per In, are from rougher runs with fewer k-points, on the structure relaxed from parallel spins. With the two compared states relaxed and with the full k-points, the best other state whose large spins aren't parallel, which has no moments, lies 2.0 meV per In higher.", "The spin of the negative moments has a gap of 0.10 eV, with the Fermi level within 0.05 eV of its lower edge."]}}